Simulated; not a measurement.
{"series": "TiBr4* + Al* → TiBr3* + AlBr* on γ-TiAl(110)", "what_changes": "the layer that covers the face", "about": "These values are gathered from the members' own records, and the series may have further members that aren't given here. A pair of members is compared in the methods that have both. The methods disagree on it if two put it in opposite orders, each by more than any stated margin, and it's otherwise too close to tell if one is within that margin. Signs are counted likewise. A percentage is null where the mean size is within the margin. Agreement between methods doesn't show that they're right.", "quantities": [{"quantity": "the top above the reactants, in eV", "methods_and_checks": ["Plane-wave PAW DFT. rev-vdW-DF2 made the structures and vibrations, from starts that learned potentials proposed, and r²SCAN+rVV10, optB88-vdW and RPBE are single points on those structures. optB88-vdW is close kin to rev-vdW-DF2, so their agreement shows little. RPBE has no dispersion, so it binds large fragments too weakly, to the slab and to each other. A star marks what is adsorbed. Energies are electronic, with no zero-point energy unless they say so. PET-MAD ran with D3 dispersion. A covered cell keeps its whole layer, and no barrier to getting through that is counted. Against 15 barriers of small molecules on Ru, Rh, Ir and NiAl, derived from measurements (three are those of functionals that match molecular beams, one of them RPBE), the mean absolute error was 0.41 eV (46% of the mean size) in rev-vdW-DF2, 0.50 (55%) in r²SCAN+rVV10, 0.35 (39%) in optB88-vdW and 0.16 (18%) in RPBE. On average rev-vdW-DF2 put the 7 from the gas 0.56 eV (77%) too low, the 5 splittings on the surface 0.29 eV (31%) too low and the 3 recombinations 0.28 eV (22%) too high. In rev-vdW-DF2, 29 differences between them of over 0.2 eV (0.87 on average) were 58% off, and 86% had the right sign. So rev-vdW-DF2 missed our pass mark (0.2 eV and 25%, with differences under 50% off and 85% right in sign). RPBE met it. Trends between faces are barely tested. No measured case had a halogen, a precursor or a large ligand, or was on Mo or a silicide. That check is of clean faces. Among spectators only two values were checked, water's binding among O on Ru and CO's barrier to burning among O on Rh (with 0.44 of a layer, against the measured 0.5), and the mean absolute error was 0.18 eV (20% of the mean size) in rev-vdW-DF2, 0.33 (37%) in r²SCAN+rVV10, 0.18 (21%) in optB88-vdW and 0.27 (30%) in RPBE. These are too few for a pass."], "members": [{"member": "none", "rev-vdW-DF2": 0.08, "r²SCAN+rVV10": 0.11, "optB88-vdW": 0.1, "RPBE": 0.14}, {"member": "Al*, 24 in the cell, or 17.5 a nm²", "note": "Its own record lists doubts.", "rev-vdW-DF2": 0.4, "r²SCAN+rVV10": 0.47, "optB88-vdW": 0.39, "RPBE": 0.27}], "agreement": {"margin": 0.05, "all methods but RPBE": {"on_each_member's_sign": {"agree": 2, "disagree": 0}, "on_each_pair's_order": {"agree": 1, "disagree": 0}}, "all methods": {"on_each_member's_sign": {"agree": 2, "disagree": 0}, "on_each_pair's_order": {"agree": 1, "disagree": 0}}, "r²SCAN+rVV10 against rev-vdW-DF2": {"on_each_member's_sign": {"agree": 2, "disagree": 0}, "on_each_pair's_order": {"agree": 1, "disagree": 0}, "mean_difference": 0.05, "mean_absolute_difference_as_percent_of_the_mean_size": 20.8, "mean_absolute_difference_in_changes_between_members_as_percent_of_their_mean_size": 12.5}, "optB88-vdW against rev-vdW-DF2": {"on_each_member's_sign": {"agree": 2, "disagree": 0}, "on_each_pair's_order": {"agree": 1, "disagree": 0}, "mean_difference": 0.005, "mean_absolute_difference_as_percent_of_the_mean_size": 6.3, "mean_absolute_difference_in_changes_between_members_as_percent_of_their_mean_size": 9.4}, "RPBE against rev-vdW-DF2": {"on_each_member's_sign": {"agree": 2, "disagree": 0}, "on_each_pair's_order": {"agree": 1, "disagree": 0}, "mean_difference": -0.035, "mean_absolute_difference_as_percent_of_the_mean_size": 39.6, "mean_absolute_difference_in_changes_between_members_as_percent_of_their_mean_size": 59.4}}}]}